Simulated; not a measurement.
{"material": "amorphous Ge₁₈Se₄₈Te₃₄", "nominal_atomic_percent": {"Ge": 18.0, "Se": 48.0, "Te": 34.0}, "how_its_cells_were_made": "A learned potential (a NEP) cooled 6 melts of about 100 atoms (starting temperature 1200 K) at 0.7 K/ps, under 0.3 GPa, and another, PET-MAD, annealed them. VASP, in r²SCAN+rVV10 without spin, then relaxed each glass's atoms and volume at 0 K. The melts were cooled under a load, which was chosen to bring six trial glasses near their measured densities. So fast a quench leaves more disorder than a real glass has, and the composition may really crystallise or unmix.", "cell": "Number 6 of 6. One cell's values scatter about the glass's.", "atoms_in_the_cell": {"Ge": 18, "Se": 48, "Te": 34}, "structure": {"method": "A learned potential's quench, last relaxed in r²SCAN+rVV10 by our DFT code.", "cubic_cell_side_angstrom": 14.844, "positions_angstrom": {"Ge": [[1.2, 4.26, 9.14], [13.07, 4.78, 0.25], [4.96, 10.57, 11.61], [13.77, 6.96, 8.62], [13.23, 2.8, 3.26], [3.02, 3.43, 12.0], [10.51, 11.67, 4.1], [5.49, 1.97, 14.3], [4.22, 8.78, 5.82], [12.52, 9.27, 6.18], [11.32, 12.04, 11.85], [1.56, 6.32, 6.17], [3.39, 11.97, 4.06], [13.17, 10.32, 9.6], [5.66, 4.12, 2.62], [11.32, 0.28, 4.85], [7.09, 7.81, 7.57], [7.75, 9.52, 10.7]], "Se": [[14.66, 11.25, 11.21], [12.82, 12.27, 4.1], [4.55, 3.95, 4.72], [4.62, 14.8, 13.43], [14.38, 5.94, 4.96], [2.46, 4.36, 7.14], [5.14, 3.95, 12.95], [3.31, 10.84, 9.93], [3.38, 1.82, 10.27], [12.63, 13.56, 6.09], [13.44, 8.17, 10.61], [13.98, 10.68, 7.41], [4.14, 10.94, 13.72], [8.01, 3.9, 2.85], [5.8, 3.45, 8.32], [3.01, 7.21, 4.51], [1.08, 7.74, 8.01], [9.71, 13.74, 12.14], [4.45, 2.38, 1.56], [1.09, 1.93, 9.65], [12.22, 0.71, 2.68], [12.24, 6.35, 1.8], [11.8, 7.33, 7.33], [10.29, 10.04, 5.81], [2.34, 5.43, 10.88], [13.46, 13.2, 11.76], [3.21, 10.31, 2.32], [5.34, 13.17, 3.72], [9.72, 8.51, 11.48], [11.1, 11.43, 9.57], [5.77, 8.32, 11.36], [7.09, 11.69, 11.37], [4.73, 7.82, 7.96], [7.88, 1.74, 14.5], [7.95, 9.87, 8.31], [10.08, 5.28, 12.95], [14.03, 5.94, 13.28], [7.26, 13.34, 0.62], [5.28, 6.21, 1.53], [3.11, 10.86, 6.19], [4.96, 13.92, 0.83], [14.62, 3.38, 1.43], [9.97, 10.88, 1.92], [12.1, 0.78, 9.28], [11.2, 2.4, 5.9], [1.56, 2.87, 13.75], [13.71, 4.64, 9.0], [6.24, 9.43, 4.7]], "Te": [[5.82, 12.73, 7.54], [5.9, 1.94, 5.72], [0.7, 10.5, 2.12], [11.14, 3.31, 14.22], [2.98, 13.33, 10.33], [2.85, 5.55, 0.95], [0.33, 12.06, 14.67], [7.77, 3.86, 6.77], [9.06, 13.81, 4.62], [0.47, 0.68, 13.0], [11.31, 0.86, 11.67], [1.21, 13.46, 3.83], [7.45, 7.22, 5.06], [7.09, 11.15, 1.95], [7.76, 14.66, 7.82], [10.11, 2.34, 8.29], [7.87, 5.69, 14.22], [8.59, 2.6, 11.09], [10.92, 9.97, 13.38], [8.6, 6.09, 8.88], [8.1, 1.45, 2.17], [6.52, 9.38, 14.69], [11.34, 4.63, 3.47], [14.75, 2.36, 5.35], [13.95, 8.33, 4.2], [6.9, 0.57, 10.44], [1.01, 14.59, 0.81], [6.65, 4.92, 10.45], [2.68, 7.98, 14.4], [8.65, 7.73, 1.03], [14.79, 8.03, 14.61], [3.53, 14.21, 7.73], [2.1, 1.3, 4.13], [12.4, 11.81, 0.63]]}}, "density": {"method": "The volume that VASP's r²SCAN+rVV10 gave after the learned potential's quench.", "known_error": "It was about 4% under the measured density in 32 chalcogenide glasses and films.", "g_per_cm3": 4.79}, "thermal_conductivity": {"method": "Calculated by the harmonic theory of Allen and Feldman, in r²SCAN+rVV10 without spin, by our plane-wave PAW DFT code. That relaxed the cell's atoms again at its volume, to 0.003 eV/Å, and found its force constants by perturbation theory, at 300 eV and Γ. They were interpolated to 4×4×4 wavevectors. The long-ranged forces of the Born charges are left out in this cell, where the filled and empty levels at that k-point, which may be a defect's, lie within 0.5 eV, and the levels there are smeared by 0.05 eV. A mode's diffusivity sums its couplings to the others by the heat flux, and we gave that sum's delta function a Gaussian's standard deviation of 0.33 meV, which is four spacings of the lower half of the modes. The modes have Bose–Einstein statistics, and the structure is frozen at every temperature. Anharmonicity, the long free paths of sound waves, any electrons' heat and a film's interfaces are left out.", "known_error": "It usually reads low, and it failed its check on changes. For about 35 chalcogenide glasses and films at room temperature, it gave a median of about 0.75 of the measured value, and 0.6 to 1.15 for eight in ten. Most bulk selenides read about 0.7, as did Ge₂Sb₂Te₅, the best-measured film, while one laboratory's films and two Te-rich glasses mostly read high. It followed the changes among bulk Ge–Ga–Se glasses, but among like tellurides it did worse than assuming none. Other temperatures are unchecked, and many such glasses soften or crystallise below 600 K.", "cautions": ["Some of these results are doubtful; see the notes after them."], "at_300_k_w_per_m_k": 0.133, "along_x_y_and_z_at_300_k_w_per_m_k": [0.121, 0.137, 0.141], "by_temperature_w_per_m_k": {"100 K": 0.125, "150 K": 0.129, "200 K": 0.131, "250 K": 0.132, "300 K": 0.133, "400 K": 0.133, "500 K": 0.134, "600 K": 0.134}, "notes_on_the_results": {"cautions": ["In this cell, some interpolated modes away from Γ are imaginary, and are left out."]}}, "run_times": ["r²SCAN+rVV10 relaxation, perturbation theory and Allen–Feldman sums in our DFT code (100 atoms): 2,608 s on 16 vCPUs (AMD EPYC)."]}